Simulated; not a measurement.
{"formula": "V2O2(CN2)", "space_group": "P-3m1", "property": "phonon spectrum", "method": {"name": "harmonic phonons by finite displacements in r²SCAN", "program": "The DFT code for the forces and phonopy 4.13 for the interpolation, with our own scripts for the force constants and sums", "known_error": "In our tests of r²SCAN on magnetic insulators, mostly with a U, the highest optical frequency at Γ, without any longitudinal shift, was typically 1% from the measured one and at worst 35% (17 crystals), and the entropy, which lacks the spins' part, up to 22% too low (4)."}, "notes": ["The force constants are from frozen waves at 4 distinct wavevectors, on a superlattice that is at least 6 Å across.", "The LO–TO splitting is from Born charges and ε∞ found by perturbation theory with PBEsol+U, on the crystal as relaxed in PBEsol+U, with a U of 2.4 eV on V, so the longitudinal modes and the highest frequency are less sure than the rest.", "The optical frequencies at Γ are without the shift of the longitudinal modes.", "On a superlattice under 10 Å across the displacements may be off by 5% or more, since it has few of the long waves on which they rest.", "The sums over the modes are given whether or not the crystal survives to each temperature, and leave out anharmonicity, thermal expansion and the spins' part.", "An instability between the calculated wavevectors could be missed, as could a weak one to a uniform strain.", "The Debye temperature is that of a Debye spectrum with the same mean frequency, and can lie far from the usual one, which rests on the sound waves.", "The dispersion's lines are in the reciprocal axes of the conventional cell, and run from Γ up to the wave that doubles the primitive cell. A point with * is interpolated, which is least sure for the lowest branches, and can make a real mode imaginary. At ζ = 0 the longitudinal modes have their shift for that direction. On a superlattice under 10 Å across, a low mode with * can be off by half or more, as one was in our test of HfVGe.", "The remaining notes are on the crystal's structure and ground state.", "r²SCAN can choose the wrong magnetic order, or give one to a crystal that really has none."], "caution": "The crystal's structure or ground state is in some doubt; see the notes after the results.", "structure": {"cell": {"a": 3.264, "c": 7.698}, "sites": [["V", "2d", "1/3", "2/3", 0.3273], ["C", "1a", 0, 0, 0], ["O", "2d", "1/3", "2/3", 0.597], ["N", "2c", 0, 0, 0.159]], "relaxed_in": "r²SCAN", "starting_structure": "a calculated one from the Alexandria database"}, "values": {"has_imaginary_modes": false, "highest_frequency_cm-1": 2230, "optical_frequencies_at_gamma_cm-1": [179, 179, 220, 220, 279, 279, 339, 349, 518, 557, 557, 585, 602, 602, 628, 628, 1336, 2130], "highest_longitudinal_frequency_at_gamma_cm-1": 2227, "frequencies_at_zone_boundary_cm-1": {"A": [30, 30, 162, 162, 193, 225, 248, 248, 263, 263, 439, 557, 557, 582, 585, 603, 603, 628, 628, 1336, 2230], "M": [158, 210, 222, 232, 240, 262, 271, 284, 285, 375, 397, 453, 466, 516, 614, 620, 639, 654, 665, 1331, 2040], "L": [159, 209, 224, 233, 243, 246, 268, 277, 293, 374, 401, 465, 466, 514, 618, 618, 638, 647, 669, 1331, 2039]}, "dispersion_cm-1": {"(ζ, 0, 0)": {"ζ = 0": [0, 0, 0, 179, 179, 220, 254, 279, 279, 339, 349, 518, 557, 585, 602, 602, 615, 628, 658, 1336, 2130], "ζ = 1/8*": [50, 56, 108, 184, 203, 224, 259, 281, 294, 335, 343, 507, 550, 559, 605, 608, 630, 631, 662, 1334, 2116], "ζ = 1/4*": [107, 115, 197, 200, 233, 235, 278, 282, 305, 332, 346, 487, 516, 536, 610, 616, 633, 647, 663, 1331, 2083], "ζ = 3/8*": [144, 177, 207, 235, 249, 259, 276, 279, 291, 353, 379, 469, 478, 522, 613, 619, 637, 657, 661, 1331, 2052], "ζ = 1/2": [158, 210, 222, 232, 240, 262, 271, 284, 285, 375, 397, 453, 466, 516, 614, 620, 639, 654, 665, 1331, 2040]}, "(ζ, ζ, 0)": {"ζ = 0": [0, 0, 0, 179, 179, 220, 254, 279, 279, 339, 349, 518, 557, 585, 602, 602, 615, 628, 658, 1336, 2130], "ζ = 1/6*": [116, 148, 208, 209, 223, 268, 269, 296, 301, 331, 347, 481, 501, 533, 606, 625, 636, 650, 659, 1331, 2072], "ζ = 1/4*": [175, 191, 220, 230, 264, 268, 277, 297, 307, 355, 364, 459, 460, 521, 616, 630, 644, 645, 659, 1331, 2040], "ζ = 1/3*": [200, 206, 206, 251, 251, 282, 282, 296, 336, 357, 357, 446, 446, 518, 628, 628, 633, 654, 654, 1332, 2030], "ζ = 1/2": [158, 210, 222, 232, 240, 262, 271, 284, 285, 375, 397, 453, 466, 516, 614, 620, 639, 654, 665, 1331, 2040]}, "(0, 0, ζ)": {"ζ = 0": [0, 0, 0, 179, 179, 220, 220, 279, 279, 349, 401, 557, 557, 585, 585, 602, 602, 628, 628, 1336, 2227], "ζ = 1/8*": [11, 11, 53, 176, 176, 224, 224, 278, 278, 332, 411, 557, 557, 584, 585, 603, 603, 628, 628, 1336, 2228], "ζ = 1/4*": [21, 21, 106, 170, 170, 233, 233, 273, 273, 298, 426, 557, 557, 583, 585, 603, 603, 628, 628, 1336, 2229], "ζ = 3/8*": [28, 28, 157, 164, 164, 243, 243, 258, 267, 267, 436, 557, 557, 582, 585, 603, 603, 629, 629, 1336, 2230], "ζ = 1/2": [30, 30, 162, 162, 193, 225, 248, 248, 263, 263, 439, 557, 557, 582, 585, 603, 603, 628, 628, 1336, 2230]}}, "density_of_states": {"bin_width_cm-1": 200, "percent_of_modes": [11, 41, 15, 24, 0, 0, 5, 0, 0, 0, 5, 0]}, "mean_frequency_cm-1": 517, "mean_frequency_by_element_cm-1": {"V": 289, "C": 857, "O": 520, "N": 572}, "debye_temperature_of_the_mean_frequency_K": 991, "widest_gap_cm-1": 691, "branch_groups": [{"branches": 11, "range_cm-1": [0, 439], "kinetic_energy_percent": {"V": 49, "N": 35}}, {"branches": 8, "range_cm-1": [446, 669], "kinetic_energy_percent": {"O": 65, "C": 17, "N": 11}}, {"branches": 1, "range_cm-1": [1326, 1336], "kinetic_energy_percent": {"N": 100}}, {"branches": 1, "range_cm-1": [2027, 2230], "kinetic_energy_percent": {"C": 72, "N": 28}}], "zero_point_energy_meV_per_atom": 96.1, "vibrational_free_energy_meV_per_atom": {"50 K": 96, "100 K": 95, "200 K": 90, "298 K": 78, "600 K": 10, "1000 K": -131}, "vibrational_entropy_J_per_K_mol_atoms": {"50 K": 0.4, "100 K": 2.4, "200 K": 8.5, "298 K": 14.4, "600 K": 27.9, "1000 K": 39.4}, "isochoric_heat_capacity_J_per_K_mol_atoms": {"50 K": 1.1, "100 K": 5.3, "200 K": 12.6, "298 K": 16.7, "600 K": 21.5, "1000 K": 23.3}, "isochoric_specific_heat_at_298_K_J_per_g_K": 0.671, "mean_on_site_force_constant_N_per_m": {"V": 294, "C": 869, "O": 273, "N": 492}, "rms_displacement_along_one_axis_at_298_K_Å": {"V": 0.064, "C": 0.078, "O": 0.07, "N": 0.09}, "rms_displacement_along_one_axis_at_0_K_Å": {"V": 0.038, "C": 0.056, "O": 0.049, "N": 0.061}, "rms_displacement_by_axis_at_298_K_Å": {"V": {"c": 0.06, "perpendicular to c": 0.065}, "C": {"c": 0.064, "perpendicular to c": 0.084}, "O": {"c": 0.067, "perpendicular to c": 0.071}, "N": {"c": 0.066, "perpendicular to c": 0.1}}}, "ground_state": {"method": "r²SCAN", "program": "dft", "energy_above_hull_meV_per_atom": 124, "magnetic_order": "ferromagnetic"}, "notes_on_the_results": {"notes": ["The zone's boundary is listed only where a wave doubles the cell. The softest mode there has 62% of its kinetic energy on V, 19% on O and 18% on N, and moves the atoms mostly perpendicular to c.", "The forces are those of its calculated ferromagnetic order at 0 K.", "The remaining notes are on the crystal's structure and ground state.", "Without a U, the gap in r²SCAN of a compound with moments on an open d shell can be several times too narrow."]}, "run_times": {"this_property": ["r²SCAN single point (7 atoms, 1,152 k-points, spin-polarised): 20 s on 4 vCPUs (Intel Xeon).", "r²SCAN single point, 28 runs (spin-polarised): from 13 s (7 atoms, 1,152 k-points) to 1.9 min (14 atoms, 576 k-points) on 16 vCPUs, summing to 18 min.", "PBEsol+U single point, 5 runs (7 atoms, spin-polarised): from 4 s (72 k-points, light settings) to 12 s (576 k-points) on 4 vCPUs (Intel Xeon), summing to 34 s.", "PBEsol+U search for the lowest filling of the orbitals, 2 runs (7 atoms, 50 k-points, spin-polarised, light settings): 2 to 4 s each on 4 vCPUs (Intel Xeon).", "PBEsol+U relaxation (7 atoms, 144 k-points, spin-polarised, 6 steps): 18 s on 4 vCPUs (Intel Xeon).", "PBEsol+U single point with band energies, 3 runs (7 atoms, 576 k-points, spin-polarised): from 11 s (bands at 26 k-points) to 15 s (bands at 112 k-points) on 4 vCPUs (Intel Xeon), summing to 39 s.", "PBEsol+U DFPT permittivity and Born charges with their ground state (7 atoms, 243 k-points, further k-points of its own for the field's response, spin-polarised): 7 s on 16 vCPUs (AMD EPYC).", "phonopy, phonon spectrum and thermal properties from given force constants (7 atoms): 4 s on 4 vCPUs (AMD EPYC).", "phonopy, phonon density of states from given force constants (7 atoms): 3 s on 4 vCPUs (AMD EPYC).", "phonopy, phonon dispersion from given force constants (7 atoms): 3 s on 4 vCPUs (AMD EPYC).", "Together these used 5.0 vCPU-hours."]}}